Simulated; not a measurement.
{"material": "amorphous Ge₃₈Se₆₂", "family": "infrared chalcogenide glasses", "design": {"base": "Se", "second": "Ge", "second_percent": 38, "third": null, "third_percent": 0, "fourth": null, "fourth_percent": 0}, "nominal_atomic_percent": {"Ge": 38.0, "Se": 62.0}, "method": "One cell of this glass, which learned potentials quenched from the melt and DFT then relaxed. One cell's values scatter about the glass's. The melts were cooled under a load, which was chosen to bring six trial glasses near their measured densities. So fast a quench leaves more disorder than a real glass has, and the composition may really crystallise or unmix. VASP then calculated the cells in r²SCAN+rVV10 at one k-point, without spin. A cell counts as relaxed if no force is over 0.15 eV/Å. A learned potential proposes how the ions follow a strain or a field, and directions in which it slides are pinned. That can leave one cell's modulus a fifth too high. The moduli are Voigt's averages, an upper bound. Neighbours are counted within 0.4 Å of the sum of their covalent radii but not across four-membered rings, and their means are over the atoms. The mean bond length averages each kind of bond's median. The formation energy is from the elements' crystals and molecules, whose runs had their own cutoff and k-meshes, with no correction. The electrons' responses are plain r²SCAN's. The spectrum is of independent electrons on a finer mesh, with the empty bands raised by HSE06's shift. Tauc's line is fitted where α is 100,000 to 400,000 per cm. The index is at 1550 nm, from that spectrum alone. The index leaves out the defects' absorption, below the Tauc gap or under 0.25 eV in r²SCAN. A nearly gapless cell's index can be a fifth from the others'.", "check_against_measurements": {"summary": "Against measurements on chalcogenide films and glasses, this method's mean error, and its root-mean-square error in a change, were: density 3% low and 4% (32 cases, and 1 with no value); Young's modulus 14% low and 20% (32 cases); index 7% high and 11% (18 cases); dielectric constant κ 4% high and 24% (8 cases, and 2 with no value); Tauc gap 22% low and 29% (27 cases). Over amorphous materials of all sorts, they were 1% high and 2% for 50 bond lengths, and 1% high and 13% for 53 coordination numbers. Between like materials the Tauc gap did no better than predicting no change. There were too few cases to judge dielectric constant κ. No formation energy or thermal conductivity was compared.", "properties": {"density": {"bar": "met", "least_change_taken_as_resolved": "10%"}, "Young's modulus": {"bar": "missed, with an error in a change of 20%, against a bar of 13% and 44% for predicting no change", "least_change_taken_as_resolved": "22%"}, "refractive index": {"bar": "missed, with an error in a change of 11%, against a bar of 3.5% and 22% for predicting no change", "least_change_taken_as_resolved": "13%"}, "mean bond length": {"bar": "missed, with an error in a change of 2.7% among films, against a bar of 2% and 22% for predicting no change", "least_change_taken_as_resolved": "4%"}, "mean coordination number": {"bar": "missed, with an error in a change of 13% (15% among films), against a bar of 10% and 69% for predicting no change", "least_change_taken_as_resolved": "17%"}}, "failed": {"Tauc gap, between like materials": "an error in a change of 29%, against a bar of 9% and 24% for predicting no change"}}, "atoms_in_the_cell": {"Ge": 38, "Se": 62}, "density_g_per_cm3": 4.396, "youngs_modulus_gpa": 23.392, "mean_coordination": 2.72, "mean_bond_length_angstrom": 2.397, "formation_energy_ev_per_atom": -0.193, "static_dielectric_constant": 11.063, "refractive_index": 2.715, "tauc_gap_ev": 1.243, "bulk_modulus_gpa": 16.366, "shear_modulus_gpa": 9.269, "electronic_dielectric_constant": 7.035, "hse06_gap_between_levels_at_gamma_ev": 1.307, "failures": [], "structure_from_the_learned_potential": {"cubic_cell_side_angstrom": 14.19, "positions_angstrom": {"Ge": [[5.659, 0.959, 8.289], [9.955, 3.012, 9.094], [2.128, 11.823, 9.508], [2.736, 6.044, 10.741], [13.746, 10.141, 3.485], [1.194, 6.055, 7.48], [1.413, 11.625, 5.885], [0.477, 14.0, 6.198], [2.607, 1.69, 4.066], [0.2, 9.678, 6.731], [3.614, 4.847, 5.128], [9.898, 9.771, 7.666], [7.777, 13.4, 5.858], [13.457, 10.705, 0.023], [7.674, 2.56, 9.944], [7.329, 10.651, 12.986], [1.93, 2.239, 10.019], [8.593, 9.147, 9.876], [9.972, 6.179, 9.143], [12.693, 5.693, 3.671], [8.244, 12.749, 3.453], [7.822, 9.371, 4.259], [0.955, 1.58, 13.668], [4.082, 7.253, 14.139], [5.27, 7.247, 2.736], [10.12, 5.038, 2.042], [6.282, 9.88, 7.113], [1.331, 4.876, 4.241], [12.663, 12.104, 8.688], [2.491, 4.213, 13.673], [11.32, 10.788, 12.062], [9.435, 4.09, 12.731], [4.77, 8.903, 11.01], [4.143, 0.761, 12.342], [6.591, 13.457, 0.132], [8.67, 1.868, 1.397], [11.283, 0.513, 6.789], [0.66, 13.198, 1.966]], "Se": [[0.084, 13.881, 8.585], [9.815, 0.097, 2.496], [1.961, 8.089, 6.622], [4.33, 7.204, 9.389], [6.165, 3.286, 8.271], [8.258, 8.229, 6.348], [3.284, 11.476, 7.304], [12.593, 9.074, 5.303], [5.58, 0.052, 6.085], [3.146, 4.655, 7.47], [13.946, 10.105, 9.035], [9.093, 1.211, 6.276], [13.777, 4.854, 5.986], [11.487, 12.02, 14.064], [11.512, 12.312, 6.637], [9.743, 6.025, 14.068], [11.729, 1.466, 8.959], [2.065, 7.058, 12.846], [9.905, 4.623, 7.356], [6.47, 1.571, 0.646], [3.113, 1.819, 0.392], [7.232, 3.861, 11.902], [1.904, 10.445, 3.863], [9.619, 10.794, 3.636], [0.969, 2.97, 2.935], [11.506, 7.834, 8.885], [4.654, 2.974, 4.135], [0.146, 3.643, 13.0], [6.53, 10.473, 10.45], [5.887, 7.615, 12.713], [10.874, 12.238, 10.225], [10.274, 2.147, 13.806], [2.727, 13.698, 3.117], [1.4, 11.706, 0.277], [2.917, 10.223, 11.41], [13.543, 0.685, 0.947], [12.932, 1.212, 5.238], [7.845, 6.848, 9.891], [4.761, 5.408, 1.295], [7.917, 11.778, 7.602], [7.564, 7.85, 2.436], [2.264, 1.365, 6.383], [1.619, 0.31, 11.761], [0.529, 6.012, 9.767], [10.956, 4.488, 10.845], [10.611, 6.833, 3.551], [4.65, 12.676, 13.273], [13.134, 8.942, 1.561], [7.281, 0.229, 9.887], [8.26, 3.785, 2.755], [13.345, 9.559, 12.14], [13.026, 12.39, 3.301], [3.829, 8.851, 1.684], [8.44, 12.888, 12.971], [0.563, 6.651, 2.907], [5.777, 10.408, 4.737], [12.119, 3.799, 2.331], [9.488, 9.234, 12.196], [4.932, 6.803, 5.045], [3.611, 3.846, 11.273], [6.329, 12.246, 2.166], [3.631, 0.406, 9.419]]}}, "structure_relaxed_by_dft": {"cubic_cell_side_angstrom": 14.247, "positions_angstrom": {"Ge": [[5.58, 0.78, 8.189], [9.887, 2.917, 9.095], [1.942, 11.713, 9.64], [2.755, 6.15, 10.855], [13.956, 10.175, 3.441], [1.27, 6.035, 7.659], [1.38, 11.678, 5.991], [0.414, 14.046, 6.297], [2.514, 1.785, 4.177], [0.214, 9.658, 6.696], [3.509, 4.934, 5.244], [10.007, 9.626, 7.777], [7.77, 13.344, 5.802], [13.61, 10.809, 0.009], [7.6, 2.366, 9.819], [7.343, 10.828, 13.014], [1.967, 2.297, 9.996], [8.634, 9.145, 9.978], [9.894, 6.099, 9.261], [12.646, 5.396, 3.288], [8.333, 12.702, 3.426], [7.923, 9.307, 4.314], [1.16, 1.745, 13.838], [4.03, 7.436, 0.073], [5.206, 7.377, 2.877], [10.137, 5.291, 1.64], [6.371, 9.884, 7.155], [1.171, 5.039, 4.469], [12.674, 12.089, 8.703], [2.923, 4.274, 13.675], [11.392, 10.846, 12.131], [9.138, 3.909, 12.747], [4.806, 9.002, 11.151], [4.242, 0.84, 12.268], [6.71, 13.631, 0.185], [8.928, 1.836, 1.524], [11.252, 0.417, 6.782], [0.702, 13.343, 1.966]], "Se": [[0.02, 13.888, 8.701], [9.98, 14.159, 2.484], [2.014, 8.122, 6.81], [4.322, 7.356, 9.508], [6.205, 3.067, 8.033], [8.304, 8.162, 6.431], [3.197, 11.49, 7.51], [12.728, 9.07, 5.188], [5.502, 14.042, 6.018], [3.314, 4.763, 7.634], [13.912, 10.047, 8.996], [9.054, 1.125, 6.25], [13.882, 5.004, 6.331], [11.588, 12.069, 14.145], [11.526, 12.269, 6.652], [8.668, 5.801, 14.047], [11.701, 1.413, 8.936], [2.075, 7.122, 12.976], [9.708, 4.601, 7.426], [6.64, 1.624, 0.988], [3.334, 1.965, 0.469], [7.017, 3.562, 11.78], [2.016, 10.567, 3.968], [9.707, 10.755, 3.698], [0.811, 3.045, 3.197], [11.47, 7.734, 8.935], [4.569, 3.031, 4.29], [0.521, 3.891, 13.232], [6.577, 10.508, 10.446], [5.876, 7.75, 12.893], [10.865, 12.193, 10.241], [10.2, 2.034, 13.729], [2.727, 13.868, 3.165], [1.469, 11.893, 0.247], [3.013, 10.444, 11.524], [13.711, 0.842, 0.967], [12.934, 1.163, 5.284], [7.804, 6.869, 10.024], [4.594, 5.549, 1.414], [8.044, 11.765, 7.553], [7.533, 7.789, 2.539], [2.204, 1.348, 6.485], [1.688, 0.459, 11.868], [0.566, 6.083, 9.929], [10.791, 4.367, 10.914], [10.662, 6.996, 3.158], [4.775, 12.866, 13.32], [13.491, 8.971, 1.484], [7.208, 0.035, 9.778], [9.068, 3.635, 3.028], [13.446, 9.677, 12.169], [13.145, 12.414, 3.234], [3.889, 9.079, 1.777], [8.502, 13.034, 12.983], [0.626, 6.652, 2.909], [5.895, 10.414, 4.758], [12.257, 4.692, 0.913], [9.515, 9.336, 12.308], [4.933, 6.833, 5.168], [3.709, 3.922, 11.156], [6.436, 12.222, 2.099], [3.6, 0.383, 9.478]]}}, "run_times": ["melt and quench on a learned NEP in LAMMPS, and an anneal on PET-MAD-S 1.6, 6 runs (100 atoms): 821 to 847 s each on 4 vCPUs (AMD EPYC).", "r²SCAN+rVV10 relaxation in VASP, 6 runs (100 atoms): 348 to 2,432 s each on 16 vCPUs (AMD EPYC, Intel Xeon).", "r²SCAN response to a field in VASP, 4 runs (100 atoms): 1,150 to 2,732 s each on 16 vCPUs (AMD EPYC, Intel Xeon).", "r²SCAN+rVV10 force constants in VASP, 4 runs (100 atoms): 336 to 607 s each on 16 vCPUs (AMD EPYC).", "r²SCAN+rVV10 elastic constants in VASP, 6 runs (100 atoms): 732 to 1,414 s each on 16 vCPUs (AMD EPYC, Intel Xeon).", "HSE06 levels in VASP, 4 runs (100 atoms): 154 to 227 s each on 16 vCPUs (AMD EPYC, Intel Xeon).", "r²SCAN optical spectrum in VASP, 4 runs (100 atoms): 423 to 670 s each on 16 vCPUs (AMD EPYC, Intel Xeon)."]}